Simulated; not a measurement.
{"formula": "BaNi10P6", "space_group": "Cmce", "property": "Bader charges", "method": {"name": "r²SCAN, with Bader's analysis of the density", "program": "our DFT code", "known_error": "In our tests on over 100 crystals, our DFT code's and VASP's mean charges of an element differed by 0.01 e in the median, and by about 0.3 e at most, in perchlorates, where our DFT code's match a calculation with all the electrons."}, "notes": ["Sites are numbered by element in the order of the structure's list, and are given only where an element's atoms differ by 0.05 e or more.", "A Bader charge is not an oxidation state: in a salt it's usually smaller, and in an alloy it also counts how the atoms share the space.", "Our own script averages the atoms' charges, and gives any maximum of the density on a bond between two like atoms of a non-metal or metalloid to those atoms.", "Electrons between the atoms, as in an electride, count as an atom's unless the density has a maximum there."], "structure": {"cell": {"a": 6.374, "b": 16.142, "c": 8.717}, "sites": [["Ba", "4a", 0, 0, 0], ["Ni", "8e", 0.25, 0.1617, 0.25], ["Ni", "8f", 0, 0.0458, 0.618], ["Ni", "8f", 0, 0.2095, 0.7931], ["Ni", "16g", 0.1988, 0.175, 0.5285], ["P", "8e", 0.25, 0.3897, 0.25], ["P", "8f", 0, 0.0895, 0.3729], ["P", "8f", 0, 0.2088, 0.074]], "relaxed_in": "r²SCAN", "starting_structure": "a calculated one from the Materials Project"}, "values": {"mean_charges_e": {"Ba": 1.35, "Ni": 0.14, "P": -0.46}, "charges_of_unlike_sites_e": {"Ni1": 0.14, "Ni2": 0.07, "Ni3": 0.23, "Ni4": 0.13}, "mean_basin_volumes_Å3": {"Ba": 23.3, "Ni": 10.9, "P": 15.4}}, "ground_state": {"method": "r²SCAN", "program": "our DFT code", "energy_above_hull_meV_per_atom": 5, "magnetic_order": "none"}, "run_times": {"this_property": ["Our DFT code, r²SCAN single point with Bader charges (34 atoms, 216 k-points): 95 s on 16 vCPUs (AMD EPYC)."]}}